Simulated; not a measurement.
{"series": "Capture at the (+2/+1) level of Ni_i in silicon, alone and with a neighbouring defect", "what_changes": "the neighbour", "about": "These values are gathered from the members' own records, and the series may have further members that aren't given here. A pair of members is compared in the methods that have both. The methods disagree on it if two put it in opposite orders, each by more than any stated margin, and it's otherwise too close to tell if one is within that margin. Signs are counted likewise. A percentage is null where the mean size is within the margin. Agreement between methods doesn't show that they're right.", "quantities": [{"quantity": "the level above the valence band, in eV", "methods_and_checks": ["DFT, in supercells of 120 to 224 sites, with the screened hybrid HSE06, r²SCAN with 1/ε∞ of exact exchange (DD-r²SCAN), the middle-range hybrid HISS and plain r²SCAN. Each has its own band edges and its own curves, along the line between the two charges' minima. A small v is a vacancy. HSE06's levels passed their lab check, missing 55 measured ones, mostly in Si, Ge and GaN, by 0.13 eV on average (10% of the gap), while HISS's and r²SCAN's failed it. HSE06's differences within a host missed by 0.14 eV, nearly their own mean size, its only three in oxides were about 0.4 eV too shallow, and no gate oxide or silicon nitride was checked."], "members": [{"member": "S_Si–Ni_i", "note": "Its own record has further notes.", "HSE06": 0.48, "DD-r²SCAN": 0.41, "HISS": 0.65, "r²SCAN": 0.17}, {"member": "Se_Si–Ni_i", "note": "Its own record has further notes.", "HSE06": 0.48, "DD-r²SCAN": 0.39, "HISS": 0.74, "r²SCAN": 0.13}], "agreement": {"margin": 0.03, "all methods": {"on_each_member's_sign": {"agree": 2, "disagree": 0}, "on_each_pair's_order": {"agree": 0, "disagree": 1}}, "DD-r²SCAN against HSE06": {"on_each_member's_sign": {"agree": 2, "disagree": 0}, "on_each_pair's_order": {"agree": 0, "disagree": 0, "too_close_to_tell": 1}, "mean_difference": -0.08, "mean_absolute_difference_as_percent_of_the_mean_size": 16.7, "mean_absolute_difference_in_changes_between_members_as_percent_of_their_mean_size": null}, "HISS against HSE06": {"on_each_member's_sign": {"agree": 2, "disagree": 0}, "on_each_pair's_order": {"agree": 0, "disagree": 0, "too_close_to_tell": 1}, "mean_difference": 0.215, "mean_absolute_difference_as_percent_of_the_mean_size": 44.8, "mean_absolute_difference_in_changes_between_members_as_percent_of_their_mean_size": null}, "r²SCAN against HSE06": {"on_each_member's_sign": {"agree": 2, "disagree": 0}, "on_each_pair's_order": {"agree": 0, "disagree": 0, "too_close_to_tell": 1}, "mean_difference": -0.33, "mean_absolute_difference_as_percent_of_the_mean_size": 68.7, "mean_absolute_difference_in_changes_between_members_as_percent_of_their_mean_size": null}}}, {"quantity": "the mean of the two charges' relaxation energies, in eV", "methods_and_checks": ["DFT, in supercells of 120 to 224 sites, with the screened hybrid HSE06, r²SCAN with 1/ε∞ of exact exchange (DD-r²SCAN), the middle-range hybrid HISS and plain r²SCAN. Each has its own band edges and its own curves, along the line between the two charges' minima. A small v is a vacancy. These missed their lab check: 20 in HSE06, mostly in GaN, were too large by 0.17 eV on average (53% of their mean), as an offset and not a factor, though changes within a host were good to 28%."], "members": [{"member": "S_Si–Ni_i", "note": "Its own record has further notes.", "HSE06": 0.1, "DD-r²SCAN": 0.08, "HISS": 0.21, "r²SCAN": 0.06}, {"member": "Se_Si–Ni_i", "note": "Its own record has further notes.", "HSE06": 0.05, "DD-r²SCAN": 0.06, "HISS": 0.06, "r²SCAN": 0.05}], "agreement": {"margin": 0.03, "all methods": {"on_each_member's_sign": {"agree": 2, "disagree": 0}, "on_each_pair's_order": {"agree": 0, "disagree": 0, "too_close_to_tell": 1}}, "DD-r²SCAN against HSE06": {"on_each_member's_sign": {"agree": 2, "disagree": 0}, "on_each_pair's_order": {"agree": 0, "disagree": 0, "too_close_to_tell": 1}, "mean_difference": -0.005, "mean_absolute_difference_as_percent_of_the_mean_size": 20.0, "mean_absolute_difference_in_changes_between_members_as_percent_of_their_mean_size": 60.0}, "HISS against HSE06": {"on_each_member's_sign": {"agree": 2, "disagree": 0}, "on_each_pair's_order": {"agree": 1, "disagree": 0}, "mean_difference": 0.06, "mean_absolute_difference_as_percent_of_the_mean_size": 80.0, "mean_absolute_difference_in_changes_between_members_as_percent_of_their_mean_size": 200.0}, "r²SCAN against HSE06": {"on_each_member's_sign": {"agree": 2, "disagree": 0}, "on_each_pair's_order": {"agree": 0, "disagree": 0, "too_close_to_tell": 1}, "mean_difference": -0.02, "mean_absolute_difference_as_percent_of_the_mean_size": 26.7, "mean_absolute_difference_in_changes_between_members_as_percent_of_their_mean_size": 80.0}}}, {"quantity": "the classical barrier to capturing a hole, in eV, where the level is in the gap and the curves give one under 2.5", "methods_and_checks": ["DFT, in supercells of 120 to 224 sites, with the screened hybrid HSE06, r²SCAN with 1/ε∞ of exact exchange (DD-r²SCAN), the middle-range hybrid HISS and plain r²SCAN. Each has its own band edges and its own curves, along the line between the two charges' minima. A small v is a vacancy. These missed their lab check: half of 16 in HSE06 were 0.12 to 2.3 eV where the measured activation energy is under 0.09, so a high one doesn't show that the real capture is slow."], "members": [{"member": "S_Si–Ni_i", "note": "Its own record has further notes.", "HSE06": 0.22, "DD-r²SCAN": 0.28, "HISS": 0.09, "r²SCAN": 0.03}, {"member": "Se_Si–Ni_i", "note": "Its own record has further notes. HSE06's is not found, as the level stops moving.", "r²SCAN": 0.04}]}]}